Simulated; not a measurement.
{"material": "amorphous SiO₂/largely crystalline HfO₂ with an oxide layer of V", "family": "dipole layers between amorphous silica and largely crystalline hafnia", "design": {"dopant": "V", "codopant": null, "share": 50}, "added_cations_1e14_per_cm2": {"V": 7.26}, "method": "Learned potentials made this structure. NEP89 quenched the two films, and PET-MAD relaxed them, and then, with every mass set to 25 u, melted the middle of the stack at 5000 K, held it at 3200 K for 4.5 ps, cooled it to 1400 K in 9 ps and then to 100 K, and relaxed it. r²SCAN at 500 eV (PAW, Γ point, dipole correction) then relaxed it for up to 12 steps, towards 0.12 eV/Å. Atoms tagged 0 stayed where the potentials put them, and those tagged 2 moved as one body. The undoped stacks' and crystalline oxides' values were calculated beforehand in the DFT code, with the same PAW files. A threshold shift is the vacuum step of a blank, which is the same stack with a layer of HfO₂, less this stack's.", "check_against_measurements": "This method missed its check: for six elements, differences between mean shifts were 0.32 V off, where 0.25 was allowed and predicting no change gives 0.44. That supports a large change's direction, and not its size. The other quantities are unchecked. No measured shift was compared for V.", "limits": "There is no silicon channel, gate metal or fixed charge, and the layer was put at the interface by hand. The potentials have no explicit long-range electrostatics. PET-MAD's energies favour large dipoles more than r²SCAN's do, so it probably exaggerates differences between layers. The slab's free faces can set its gap. The melt's height is fixed by an assumed volume for each oxide, which the added thickness mostly repeats.", "note": "This is one small glass. Its step scatters from glass to glass by 0.6 to 1.2 V, depending on the layer, so only the mean of many is a prediction. A state's shares are as the DFT code divides it among the atoms, and another division would give other shares.", "zero_of_the_shifts": "The blank only adds HfO₂ to HfO₂, which should shift nothing, yet its vacuum step lies 0.26 ± 0.05 V from that of the stack with no layer, for an unknown cause. So the zero of these shifts is unsure by about that much, and those from the blank were mostly more negative than the measured ones.", "threshold_shift_of_all_cells_V": {"mean": -0.254, "standard_error": 0.067, "cells": 125, "mean_from_the_stack_with_no_layer": 0.003}, "r2SCAN": {"vacuum_step_hafnia_less_silica_eV": -1.597, "slab_gap_eV": 1.799, "highest_filled_state_shares": {"O": 0.94, "Si": 0.0, "Hf": 0.05, "V": 0.01}, "lowest_empty_state_shares": {"O": 0.25, "Si": 0.0, "Hf": 0.01, "V": 0.73}, "threshold_shift_V": 0.258, "largest_force_left_eV_per_angstrom": 0.078, "dopants": {"V": {"effective_coordination_number": 3.86, "oxygen_bond_angstrom": 1.726, "share_of_its_oxygens_on_Si": 0.23, "share_of_its_oxygens_on_Hf": 0.6}}, "Si_O_Si_bridges": 41, "oxygens_on_one_Si": 14, "O_O_bonds": 0}, "structure_from_the_learned_potentials": {"cell_angstrom": [10.5, 10.5, 30.0], "elements": "O Si O O O O Si O O O Si O O O Si O O Si O Si O Si O O O Si O Si Si O Si Si O O O O Si O O O O O Si O O O O O Si Si Si Si O O O O O O O O Si O O Si Si Si O O Si O Si O Hf O O O Hf Hf Hf O O O Hf Hf O O O Hf Hf O O Hf O O O O Hf O O Hf Hf Hf O O O O O O Hf O Hf O O O O O Hf O Hf Hf O Hf O Hf O O O O O O Hf O Hf O O O O O Hf Hf O O O O O O O O V O O V O V O O O V O O V O O V V O V O O O O O", "tags": "1010111101100101101110101000101111011100001000010010101001000001011011002222222111221221121211111221122211222111212121212121212122112212121112111111111111111111111111111111", "positions_angstrom": [[3.612, 9.522, 14.563], [9.276, 6.598, 8.809], [1.24, 9.955, 10.082], [2.996, 5.014, 5.092], [8.772, 1.993, 10.731], [8.906, 8.529, 14.678], [9.925, 6.45, 11.479], [10.365, 0.399, 12.08], [1.563, 6.036, 6.823], [8.779, 6.354, 10.314], [10.022, 1.993, 11.779], [9.256, 2.443, 7.376], [2.486, 1.594, 8.816], [5.523, 9.013, 12.84], [8.118, 1.306, 7.265], [9.074, 10.014, 10.017], [7.485, 0.047, 13.804], [5.619, 5.34, 8.363], [3.233, 0.713, 11.231], [2.625, 0.268, 9.786], [9.568, 2.94, 13.022], [3.418, 9.474, 7.346], [4.702, 2.878, 11.025], [8.483, 7.932, 8.29], [5.205, 1.116, 12.965], [4.455, 5.193, 5.794], [5.246, 6.572, 5.432], [1.819, 4.564, 6.159], [6.3, 10.447, 12.686], [4.248, 5.209, 7.452], [4.06, 1.815, 12.074], [1.13, 4.034, 10.163], [3.916, 5.082, 12.199], [0.565, 5.39, 10.895], [0.328, 7.123, 8.755], [4.704, 10.012, 17.0], [10.385, 9.664, 10.952], [2.724, 4.286, 10.012], [0.644, 3.569, 8.663], [4.739, 2.2, 7.509], [10.146, 8.079, 6.381], [4.772, 8.794, 6.77], [8.33, 10.043, 15.107], [6.522, 4.073, 7.844], [7.016, 1.912, 6.231], [3.622, 9.763, 8.948], [6.17, 6.789, 7.89], [6.835, 0.181, 11.168], [5.922, 2.996, 6.753], [5.887, 7.631, 6.517], [7.96, 0.729, 10.118], [8.675, 8.676, 6.865], [3.144, 2.734, 13.121], [8.685, 10.321, 6.914], [0.808, 2.742, 11.111], [0.257, 4.085, 6.056], [2.465, 3.141, 6.68], [7.477, 3.361, 14.65], [2.119, 8.528, 7.199], [7.323, 1.287, 8.68], [10.026, 3.853, 7.509], [3.101, 0.407, 6.613], [5.366, 3.873, 5.492], [4.708, 8.385, 14.112], [0.922, 7.451, 7.262], [5.736, 9.535, 20.259], [9.36, 5.821, 12.856], [9.201, 5.213, 7.91], [4.153, 4.374, 10.743], [5.229, 5.242, 9.916], [3.167, 1.871, 7.361], [7.318, 8.254, 6.027], [9.762, 2.422, 23.379], [8.407, 9.425, 24.839], [3.157, 5.921, 24.849], [8.407, 5.921, 24.841], [9.775, 5.92, 23.372], [7.106, 4.169, 24.478], [9.775, 9.422, 23.37], [9.436, 5.812, 21.304], [6.797, 4.784, 16.732], [7.164, 9.314, 20.988], [1.86, 7.671, 24.479], [7.112, 7.672, 24.47], [3.686, 3.763, 18.997], [8.349, 0.685, 22.889], [5.957, 2.423, 24.907], [6.149, 8.682, 17.24], [8.721, 7.717, 20.824], [3.099, 4.164, 22.898], [1.651, 2.247, 20.999], [1.852, 0.673, 24.486], [1.823, 4.122, 16.598], [7.178, 6.565, 20.219], [1.952, 6.92, 16.154], [1.482, 5.637, 20.913], [1.174, 7.916, 17.936], [0.705, 2.422, 24.908], [5.628, 4.169, 23.094], [5.342, 2.366, 19.369], [2.666, 3.908, 20.791], [4.523, 5.922, 23.376], [0.379, 4.169, 23.096], [5.967, 5.927, 24.899], [0.62, 1.411, 17.834], [9.345, 2.463, 21.242], [3.111, 7.674, 22.895], [5.627, 0.676, 23.094], [4.51, 2.423, 23.386], [0.074, 7.41, 19.717], [2.756, 0.633, 20.831], [5.586, 8.315, 19.201], [5.968, 9.42, 24.9], [8.74, 0.646, 18.82], [5.638, 7.673, 23.082], [0.424, 5.992, 17.788], [7.106, 0.674, 24.478], [6.951, 2.281, 20.732], [4.522, 9.423, 23.378], [2.296, 2.55, 17.878], [3.148, 2.424, 24.867], [2.302, 7.508, 20.895], [8.35, 4.162, 22.89], [8.019, 4.051, 20.782], [0.716, 5.925, 24.903], [5.973, 0.38, 19.43], [3.156, 9.424, 24.85], [9.164, 4.563, 19.196], [0.379, 0.676, 23.095], [3.098, 0.685, 22.9], [5.409, 6.124, 19.441], [7.329, 6.055, 14.449], [1.854, 4.169, 24.485], [8.399, 2.423, 24.858], [2.94, 1.501, 16.218], [0.389, 7.672, 23.086], [3.387, 1.213, 18.993], [8.362, 7.674, 22.885], [8.296, 0.726, 20.764], [5.568, 5.985, 15.56], [9.56, 9.531, 21.29], [0.715, 9.419, 24.902], [7.318, 4.123, 12.146], [1.783, 9.427, 20.79], [5.215, 6.696, 17.403], [4.149, 6.078, 21.045], [4.424, 9.576, 21.219], [9.92, 5.803, 15.47], [0.141, 5.348, 19.466], [4.236, 6.851, 14.107], [1.805, 5.043, 14.188], [8.575, 6.92, 15.292], [4.414, 4.384, 14.954], [3.305, 4.4, 13.68], [5.825, 8.163, 15.315], [7.487, 9.942, 16.489], [10.343, 8.096, 11.524], [1.141, 5.494, 15.911], [2.776, 7.501, 19.001], [5.907, 2.358, 17.378], [8.334, 4.22, 13.332], [8.602, 2.72, 17.1], [7.916, 7.289, 16.763], [7.18, 3.15, 16.458], [9.758, 0.48, 17.449], [2.112, 9.476, 16.913], [3.298, 10.324, 16.133], [4.25, 2.423, 21.243], [10.189, 9.35, 17.674], [6.22, 4.296, 19.644], [1.155, 3.963, 19.175], [9.536, 0.506, 15.613]]}, "structure_after_r2SCAN": {"cell_angstrom": [10.5, 10.5, 30.0], "elements": "O Si O O O O Si O O O Si O O O Si O O Si O Si O Si O O O Si O Si Si O Si Si O O O O Si O O O O O Si O O O O O Si Si Si Si O O O O O O O O Si O O Si Si Si O O Si O Si O Hf O O O Hf Hf Hf O O O Hf Hf O O O Hf Hf O O Hf O O O O Hf O O Hf Hf Hf O O O O O O Hf O Hf O O O O O Hf O Hf Hf O Hf O Hf O O O O O O Hf O Hf O O O O O Hf Hf O O O O O O O O V O O V O V O O O V O O V O O V V O V O O O O O", "tags": "1010111101100101101110101000101111011100001000010010101001000001011011002222222111221221121211111221122211222111212121212121212122112212121112111111111111111111111111111111", "positions_angstrom": [[3.762, 9.646, 14.439], [9.276, 6.598, 8.809], [1.283, 9.99, 10.096], [2.996, 5.014, 5.092], [8.886, 2.049, 10.649], [9.086, 8.64, 14.494], [10.019, 6.496, 11.434], [10.389, 0.439, 12.072], [1.563, 6.036, 6.823], [8.823, 6.377, 10.327], [10.097, 2.035, 11.74], [9.256, 2.443, 7.376], [2.486, 1.594, 8.816], [5.679, 9.11, 12.738], [8.118, 1.306, 7.265], [9.129, 10.05, 9.991], [7.621, 0.182, 13.738], [5.619, 5.34, 8.363], [3.309, 0.724, 11.227], [2.664, 0.287, 9.794], [9.641, 2.999, 12.968], [3.418, 9.474, 7.346], [4.753, 2.901, 10.99], [8.483, 7.932, 8.29], [5.3, 1.196, 12.951], [4.455, 5.193, 5.794], [5.246, 6.572, 5.432], [1.819, 4.564, 6.159], [6.418, 10.556, 12.646], [4.248, 5.209, 7.452], [4.132, 1.843, 12.053], [1.184, 4.045, 10.135], [3.946, 5.107, 12.159], [0.627, 5.41, 10.846], [0.328, 7.123, 8.755], [4.981, 10.244, 16.782], [10.426, 9.704, 10.942], [2.774, 4.297, 9.951], [0.644, 3.569, 8.663], [4.739, 2.2, 7.509], [10.146, 8.079, 6.381], [4.772, 8.794, 6.77], [8.546, 10.147, 14.97], [6.522, 4.073, 7.844], [7.016, 1.912, 6.231], [3.622, 9.763, 8.948], [6.17, 6.789, 7.89], [6.916, 0.301, 11.136], [5.922, 2.996, 6.753], [5.887, 7.631, 6.517], [8.04, 0.784, 10.085], [8.675, 8.676, 6.865], [3.215, 2.758, 13.098], [8.685, 10.321, 6.914], [0.908, 2.756, 11.098], [0.257, 4.085, 6.056], [2.465, 3.141, 6.68], [7.499, 3.485, 14.488], [2.119, 8.528, 7.199], [7.323, 1.287, 8.68], [10.026, 3.853, 7.509], [3.101, 0.407, 6.613], [5.366, 3.873, 5.492], [4.846, 8.491, 13.99], [0.922, 7.451, 7.262], [6.012, 9.717, 20.074], [9.5, 5.887, 12.835], [9.201, 5.213, 7.91], [4.185, 4.386, 10.709], [5.262, 5.272, 9.916], [3.167, 1.871, 7.361], [7.318, 8.254, 6.027], [10.052, 2.61, 23.191], [8.697, 9.613, 24.651], [3.446, 6.109, 24.661], [8.696, 6.109, 24.652], [10.064, 6.108, 23.184], [7.395, 4.357, 24.29], [10.064, 9.611, 23.182], [9.716, 5.987, 21.104], [6.985, 4.949, 16.601], [7.446, 9.482, 20.785], [2.15, 7.859, 24.291], [7.401, 7.86, 24.282], [3.98, 3.955, 18.811], [8.638, 0.873, 22.701], [6.247, 2.612, 24.719], [6.342, 8.838, 17.074], [8.997, 7.908, 20.634], [3.388, 4.352, 22.71], [1.953, 2.45, 20.808], [2.142, 0.861, 24.298], [2.062, 4.333, 16.504], [7.47, 6.793, 19.966], [2.132, 7.119, 15.974], [1.749, 5.815, 20.771], [1.455, 8.093, 17.783], [0.994, 2.61, 24.72], [5.917, 4.357, 22.906], [5.63, 2.55, 19.211], [2.97, 4.12, 20.611], [4.812, 6.11, 23.188], [0.668, 4.357, 22.908], [6.256, 6.115, 24.711], [0.887, 1.575, 17.638], [9.641, 2.636, 21.046], [3.4, 7.862, 22.706], [5.916, 0.864, 22.906], [4.8, 2.611, 23.197], [0.398, 7.61, 19.591], [3.044, 0.833, 20.648], [5.801, 8.493, 19.031], [6.257, 9.608, 24.712], [9.007, 0.86, 18.619], [5.927, 7.861, 22.894], [0.657, 6.177, 17.666], [7.395, 0.862, 24.29], [7.243, 2.442, 20.561], [4.811, 9.611, 23.19], [2.563, 2.732, 17.715], [3.438, 2.612, 24.679], [2.544, 7.706, 20.733], [8.639, 4.351, 22.702], [8.319, 4.2, 20.61], [1.005, 6.113, 24.715], [6.249, 0.557, 19.246], [3.446, 9.613, 24.662], [9.452, 4.722, 19.018], [0.668, 0.864, 22.907], [3.387, 0.873, 22.712], [5.688, 6.286, 19.261], [7.471, 6.177, 14.293], [2.143, 4.357, 24.297], [8.688, 2.612, 24.67], [3.184, 1.713, 16.027], [0.679, 7.86, 22.898], [3.674, 1.4, 18.805], [8.652, 7.862, 22.697], [8.587, 0.899, 20.575], [5.724, 6.107, 15.418], [9.84, 9.721, 21.097], [1.004, 9.607, 24.714], [7.485, 4.234, 11.975], [2.067, 9.63, 20.612], [5.4, 6.848, 17.255], [4.431, 6.226, 20.872], [4.718, 9.782, 21.048], [10.094, 5.915, 15.379], [0.414, 5.524, 19.335], [4.378, 6.964, 13.98], [1.894, 5.12, 14.094], [8.753, 7.024, 15.114], [4.531, 4.497, 14.88], [3.381, 4.426, 13.644], [5.975, 8.287, 15.183], [7.748, 10.036, 16.375], [10.409, 8.136, 11.489], [1.316, 5.677, 15.815], [3.044, 7.669, 18.846], [6.162, 2.489, 17.227], [8.436, 4.316, 13.213], [8.853, 2.913, 16.846], [8.1, 7.409, 16.576], [7.384, 3.321, 16.303], [10.03, 0.633, 17.268], [2.395, 9.696, 16.837], [3.536, 10.531, 15.973], [4.539, 2.611, 21.06], [10.454, 9.507, 17.534], [6.517, 4.473, 19.506], [1.441, 4.153, 19.021], [9.769, 0.614, 15.441]]}, "run_times": ["melt and quench of 2 cells with the learned potential PET-MAD, 64 runs (172 atoms): 2,081 to 5,936 s each on 4 vCPUs (AMD EPYC, Intel Xeon).", "r²SCAN relaxation, 128 runs (172 atoms): 104 to 733 s each on 16 vCPUs (AMD EPYC, Intel Xeon).", "HSE06 single point, 4 runs (172 atoms): 557 to 805 s each on 16 vCPUs (AMD EPYC)."]}